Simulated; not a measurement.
{"title": "Dissociative adsorption, on bare amorphous InGaZnO₄: AlMe₃ monomer dissociates at its bond to Me", "sort": "dissociative adsorption", "process": "Steps of this sort occur in chemical vapour and atomic layer deposition. These molecules and this surface are one of many combinations that were calculated for comparison, and need not be a working process.", "equation": "AlMe₃ → AlMe₂* + Me*", "notation": "A star marks what is bound to the surface. Me is methyl. AlMe₃ arrives as a monomer. Such compounds can form dimers or chains, and the energies leave out what it takes to part those.", "surface": "bare amorphous InGaZnO₄", "molecules": ["AlMe₃, trimethylaluminium (TMA)"], "series": [{"series": "on several surfaces: AlMe₃ monomer dissociates at its bond to Me", "what_changes": "the surface", "here": "bare amorphous InGaZnO₄"}, {"series": "on bare amorphous InGaZnO₄: MMe₃ dissociates at its bond to Me", "what_changes": "the central atom M", "here": "Al (monomer)"}, {"series": "on bare amorphous InGaZnO₄: AlL₃ dissociates at its bond to L", "what_changes": "the ligand L", "here": "Me (monomer)"}, {"series": "on bare amorphous InGaZnO₄: a precursor of Al dissociates at its bond to Me", "what_changes": "the rest of the precursor", "here": "AlMe₃ monomer"}, {"series": "on bare amorphous InGaZnO₄: AlMe₃ monomer loses one Me after another, the first as it arrives from the gas", "what_changes": "the number of ligands already lost", "here": 0}], "method": {"slab": "The slab was cut from a glass that the learned potential PET-MAD-S 1.6 quenched from the melt, and that r²SCAN+rVV10 relaxed to zero stress. Its lower part is held, and carries three split water molecules. That potential placed the water, and annealed the slab, and r²SCAN+rVV10 then chose among several forms. This is one patch of 1.2 nm² of one glass, whose sites differ from each other and from other patches'. For this record DFT relaxed all but the 49 held atoms of the slab's 93 (Ga₁₂In₁₂Zn₁₂H₆O₅₁), in a periodic cell of 10.83 by 10.76 Å at 88° (1.16 nm²) that is 27.5 Å high. Any DFT that went into making the slab beforehand, as for its lattice constants, was done in our DFT code, another plane-wave PAW code.", "dft": "Plane-wave PAW DFT in VASP 6.6.1, with a cutoff of 500 eV, the Γ point alone, Gaussian smearing of 0.01 eV and a dipole correction. Each gas is one molecule in a box, at the same cutoff. The PAW datasets are VASP's Al, C_GW_new, Ga_d, H_GW, In_d, O_GW_new and Zn_GW, whose projectors are applied in real space on slabs. Structures were converged on r²SCAN+rVV10's own forces, to 0.03 eV/Å unless a doubt says otherwise, by our optimiser, in which a learned potential only chooses the next point. Each energy is then a single point from a fresh start, with its total moment held at a whole number. Where a closed shell on a slab had orbitals that polarise easily, or a narrow gap, a start with opposed moments was tried too, and a triplet if that won, if the gap was narrow or, in r²SCAN+rVV10, if one atom had filled and empty levels close together. A molecule with a small gap was tried at other total moments. Other methods began from r²SCAN+rVV10's moments, and on a slab kept an open shell's total. The lowest state is given, and that search can miss a lower one. The values in HSE06-D3(BJ), rev-vdW-DF2 and RPBE are such single points on r²SCAN+rVV10's structures, and not those methods' own minima or saddles. RPBE has no dispersion term, so can put a state that dispersion binds, as it does a large adsorbed molecule, far too high. Short launches in RPBE start each run, seed its spins, and print the charges of r²SCAN+rVV10's orbitals, which they then hold still. Their energies and forces, of which VASP can warn, aren't used.", "search": "Paths were searched with the potential PET-MAD (PET-MAD-S 1.6, learned from r²SCAN without spin), with D3(BJ) added. From 16 choices of reacting atoms it relaxed 195 poses with the bonds half made, tried to climb from 32 of them to saddles, and drove the bonds from 20 other starts, and found 12 paths, repeats included. The choices were of these sorts: with the molecule's Al brought to an O atom bonded to two Ga, and its C to a Zn atom bonded to three O; with the molecule's Al brought to an O atom bonded to one Ga and one In, and its C to an In atom bonded to four O, across the bond between those; with the molecule's Al brought to an O atom bonded to one Ga and one In, and its C to a Ga atom bonded to four O; with the molecule's Al brought to an O atom bonded to two Ga, and its C to a Ga atom bonded to four O, across the bond between those; with the molecule's Al brought to an O atom bonded to two Ga and one Zn, and its C to a Zn atom bonded to three O, across the bond between those; with the molecule's Al brought to an O atom bonded to three Zn, and its C to a Zn atom bonded to three O, across the bond between those; with the molecule's Al brought to an O atom bonded to one Ga and one In, and its C to a Ga atom bonded to four O, across the bond between those; with the molecule's Al brought to an O atom bonded to one Ga, one In and one Zn, and its C to a Zn atom bonded to three O, across the bond between those. A second learned potential made 177 further searches for saddles and relaxed 200 poses of the adsorbed gas. One of the lowest paths was then tried in DFT. A lower path, or another reaction altogether, may exist. Any barrier between the gas and the path's start wasn't searched for in DFT.", "zero_point_terms": "They are harmonic, from the vibrations of 19 atoms at and around the reacting bonds, with all the others held. Each is for r²SCAN+rVV10's own states, and needn't suit a method whose value is between others. DFT's are from central differences of 0.03 Å, which soften the turning of an X–H, so that a free H₂'s or HF's reads up to about 200i cm⁻¹. "}, "known_errors": ["This sort of step missed our check against measurements. Against 2 measured activation energies of water's and methanol's sticking on Si(001), with zero-point terms added, r²SCAN+rVV10 was off by 0.45 eV on average (123% of their mean size), and too low in each. On the same structures the error was 0.27 eV (74%) in HSE06-D3(BJ), 0.33 eV (92%) in rev-vdW-DF2, 0.15 eV (40%) in RPBE. An apparent activation energy of sticking is only a rough measure of the saddle's energy from the gas. No precursor was checked. These checks, and any counts of repeated searches, are from calculations in our DFT code, another code. On our DFT code's structures for 81 cases, VASP's barriers and energies differed from that code's by a mean 0.016 eV in r²SCAN+rVV10 (1.4% of their mean size), by 0.009 eV or less in HSE06-D3(BJ) and RPBE (under 1%), and by 0.031 eV in rev-vdW-DF2 (3%). In the 38 quickest of 64 cases that were repeated whole, r²SCAN+rVV10's values differed by a median 0.013 eV (1%). But three of those searches ended with another path or site, and had values up to fourfold, or 1.5 eV, apart.", "In 97 random steps of this kind, searched with one potential, a second search with twice the tries found a path more than 0.1 eV lower, or one with no barrier, in 16, where barriers averaged 0.9 eV. Three slower ones hadn't ended, and neither search can find a mechanism that wasn't among its routes.", "In our DFT code, a finer k-mesh moved barriers and reaction energies by under 0.01 eV on average (under 1%), and by 0.17 eV at most.", "Energies are electronic ones, extrapolated to no smearing, with no zero-point, thermal or entropy terms and no spin–orbit coupling. They hold for this slab and coverage, and the slab's size wasn't varied for this case."], "reacting_bonds": {"site_and_mechanism": "with the molecule's Al brought to an O atom bonded to one Ga, one In and one Zn, and its C to a Zn atom bonded to three O, across the bond between those", "bonds_to_form": ["Al94–O74", "C99–Zn62"], "bonds_to_break": ["Al94–C99"], "bonds_free_to_break_or_stay": ["O74–Zn62"]}, "outcome": "No barrier was found along this path. DFT followed it downhill to the reacted state. It starts 0.44 eV below the reactants apart, with the gas's nearest atom 2.6 Å from one of the surface's. The gas can also stay whole, as the adsorbed complex, and the barrier from that is unknown.", "values": [{"quantity": "barrier from the path's start to its end", "definition": "No saddle was found, in r²SCAN+rVV10. The other methods didn't test that.", "eV": {"r²SCAN+rVV10": 0.0}}, {"quantity": "adsorption energy", "definition": "The energy of the adsorbed complex less that of the reactants apart. It's negative where the gas binds, before it reacts. Places near the reacting sites were searched, and DFT also began from the lowest pose of a separate search over the whole face.", "eV": {"r²SCAN+rVV10": -2.53, "HSE06-D3(BJ)": -2.44, "rev-vdW-DF2": -2.09, "RPBE": -1.04}, "agreement": "The slab's 3 methods with dispersion agree on the sign, and span 0.44 eV, or 17% of r²SCAN+rVV10's value. RPBE, without dispersion, has the same sign as r²SCAN+rVV10.", "zero_point_term_to_add_eV": {"r²SCAN+rVV10": 0.08}}, {"quantity": "reaction energy", "definition": "The energy of the path's end less that of the reactants apart. It's negative where the step releases energy. The product is the minimum in which this path ends, and may not be the lowest.", "eV": {"r²SCAN+rVV10": -3.4, "HSE06-D3(BJ)": -3.27, "rev-vdW-DF2": -2.95, "RPBE": -1.6}, "agreement": "The slab's 3 methods with dispersion agree on the sign, and span 0.45 eV, or 13% of r²SCAN+rVV10's value. RPBE, without dispersion, has the same sign as r²SCAN+rVV10.", "zero_point_term_to_add_eV": {"r²SCAN+rVV10": 0.09}}, {"quantity": "reaction energy to the lowest product found", "definition": "The same equation's energy, to the lowest product of a separate search over sites and conformers, which a learned potential proposed and DFT relaxed. No path to that product was calculated. This case's series take this value. Its route or site, before it relaxed: with the molecule's Al brought to an O atom bonded to two Ga, and its C to a Ga atom bonded to four O, across the bond between those. In it O66 is bonded to Al94, Ga83 and Zn60; Ga81 is bonded to O67, O79, O69 and C95; Al94 is bonded to O66, O61, C99 and C103; C95 is bonded to H98, H96, H97 and Ga81.", "eV": {"r²SCAN+rVV10": -4.03, "HSE06-D3(BJ)": -4.03, "rev-vdW-DF2": -3.56, "RPBE": -2.43}, "agreement": "The slab's 3 methods with dispersion agree on the sign, and span 0.47 eV, or 12% of r²SCAN+rVV10's value. RPBE, without dispersion, has the same sign as r²SCAN+rVV10."}], "notes": ["HSE06-D3(BJ)'s exact exchange is on VASP's coarser grid (PRECFOCK = Fast). "], "states": {"about": "All of these are r²SCAN+rVV10's, unless a key names another method. An atom's number is its place in the cell, and a bonded neighbour is any atom within about 1.3 times the sum of the covalent radii, which at a saddle can be a mere contact. Energies count from the surface before the step, with any arriving gas far away. A slab's gap and edges are those of the whole thin slab at its k-points, surface states and underside included, so they aren't the material's own. Where a molecule has no bound empty level, its LUMO is a state of its box. The dipole is the whole cell's, and is positive where its positive end is on top. Bader's charges are from VASP's smooth valence density, in basins that critic2 found, and in tests lay up to 0.23 e from those of our DFT code (about 6% of Si's, and 10% of H's). ", "in_order": [{"state": "the surface before the step", "is": "a minimum", "lengths_Å": {"O74–Zn62": 1.87}, "bonded_neighbours_Å": {"Zn62": "O74 1.87, O71 1.90, O80 1.94", "O74": "Ga70 1.86, Zn62 1.87, In64 2.17"}, "bader_charges_e": {"Zn62": 1.25, "O74": -1.25}, "gap_eV": {"r²SCAN+rVV10": 1.92, "HSE06-D3(BJ)": 2.99}, "band_edges_from_the_vacuum_eV": {"r²SCAN+rVV10": {"highest_filled": -7.24, "lowest_empty": -5.32}, "HSE06-D3(BJ)": {"highest_filled": -8.02, "lowest_empty": -5.03}}, "dipole_e_Å": -1.21}, {"state": "the arriving gas", "is": "a molecule of AlC₃H₉", "lengths_Å": {"Al94–C99": 1.95}, "bonded_neighbours_Å": {"Al94": "C99 1.95, C95 1.95, C103 1.95", "C99": "H100 1.09, H101 1.10, H102 1.10, Al94 1.95"}, "bader_charges_e": {"Al94": 2.25, "C99": -0.66}, "homo_lumo_gap_eV": {"r²SCAN+rVV10": 5.73, "HSE06-D3(BJ)": 6.39}}, {"state": "the adsorbed complex", "is": "a minimum off the path, the lowest that was found with the gas whole, which may lie at another site", "energy_eV": -2.53, "lengths_Å": {"Al94–C99": 2.04, "Al94–O82": 1.8, "Al94–In63": 2.89}, "bonded_neighbours_Å": {"In63": "O76 1.98, O68 2.05, O82 2.12, O72 2.42, C95 2.45", "O82": "Al94 1.80, Ga84 1.82, In63 2.12", "Al94": "O82 1.80, C103 1.95, C99 2.04, C95 2.10", "C99": "H100 1.09, H102 1.10, H101 1.10, Al94 2.04, Zn62 2.40"}, "bader_charges_e": {"In63": 1.82, "O82": -1.41, "Al94": 2.34, "C99": -0.62, "sum over the atoms from the gas": 0.27}, "gap_eV": {"r²SCAN+rVV10": 1.78, "HSE06-D3(BJ)": 2.63}, "dipole_e_Å": -0.95, "other_bonds_since_the_reactants": "In63–C95 and O82–Al94 formed"}, {"state": "the path's start", "is": "no minimum, but the point from which DFT's free relaxation began, as the potential's search placed it", "energy_eV": -0.44, "lengths_Å": {"Al94–O74": 4.22, "C99–Zn62": 3.5, "Al94–C99": 1.97, "O74–Zn62": 1.88}}, {"state": "the path's end", "is": "a minimum", "energy_eV": -3.4, "lengths_Å": {"Al94–O74": 1.88, "C99–Zn62": 1.97, "Al94–C99": 3.32, "O74–Zn62": 2.14}, "bonded_neighbours_Å": {"Zn62": "C99 1.97, O71 1.99, O74 2.14, O80 2.15", "O74": "Al94 1.88, Ga70 1.90, Zn62 2.14, In64 2.39", "Al94": "O82 1.81, O74 1.88, C95 1.96, C103 2.01", "C99": "H101 1.09, H100 1.09, H102 1.10, Zn62 1.97"}, "bader_charges_e": {"Zn62": 1.05, "O74": -1.42, "Al94": 2.36, "C99": -0.31, "sum over the atoms from the gas": 0.52}, "gap_eV": {"r²SCAN+rVV10": 1.49, "HSE06-D3(BJ)": 2.29}, "dipole_e_Å": -1.08, "other_bonds_since_the_reactants": "O82–Al94 formed"}]}, "structures": {"about": "Positions in Å of the reacting groups and the atoms that hold them, with the vacuum along +z. The slab is periodic in its plane, so two bonded atoms may be printed a cell apart. The minima and saddles are r²SCAN+rVV10's.", "the path's start": "Zn62 9.05 0.10 15.53; In64 10.68 2.03 13.66; Ga70 8.29 3.38 15.06; O71 7.17 -0.13 15.26; O74 9.41 1.94 15.43; O80 10.38 -1.17 14.90; O82 11.33 3.82 17.40; Al94 8.69 1.37 19.55; C95 6.75 1.13 19.48; H96 6.28 1.72 18.69; H97 6.30 1.48 20.42; H98 6.45 0.09 19.34; C99 9.86 -0.09 18.93; H100 9.33 -1.02 18.73; H101 10.60 -0.30 19.72; H102 10.45 0.19 18.04; C103 9.50 2.95 20.35; H104 8.79 3.79 20.44; H105 9.86 2.73 21.36; H106 10.36 3.31 19.77", "the path's end": "Zn62 9.01 -0.03 16.08; In64 10.63 1.96 13.63; Ga70 8.27 3.38 15.13; O71 7.24 -0.07 15.18; O74 9.48 2.03 15.72; O80 10.41 -1.09 14.84; O82 11.17 3.84 17.15; Al94 10.17 2.35 17.43; C95 8.62 2.74 18.56; H96 8.21 3.74 18.35; H97 8.88 2.74 19.62; H98 7.80 2.03 18.44; C99 9.22 -0.79 17.89; H100 8.38 -1.45 18.10; H101 9.24 -0.02 18.66; H102 10.14 -1.38 18.01; C103 11.70 1.17 18.01; H104 12.72 1.59 18.06; H105 11.50 0.93 19.06; H106 11.80 0.20 17.51"}, "run_times": ["search for the step's paths with the learned potential PET-MAD and D3(BJ) (106 atoms): 2,623 s on 16 vCPUs (Intel Xeon).", "first guesses at the step's saddles with the learned potential PET-MAD and D3(BJ) (106 atoms): 421 s on 16 vCPUs (AMD EPYC).", "searches for saddles and their ends with a learned potential, and not DFT, 3 runs (106 atoms): 29 to 312 s each on one shared H100.", "turning groups about their bonds, with no energies: 3 s on 4 vCPUs (AMD EPYC).", "relaxations with a learned potential, and not DFT, 2 runs (106 atoms): 33 to 58 s each on one shared H100.", "checks of the proposed structures with the learned potential PET-MAD and D3(BJ), 2 runs (106 atoms): 21 to 173 s each on 8 vCPUs (AMD EPYC).", "r²SCAN+rVV10 relaxation in VASP, with the learned potential PET-MAD choosing the steps, 9 runs (93 to 106 atoms): 899 to 2,502 s each on 32 vCPUs (AMD EPYC, Intel Xeon).", "r²SCAN+rVV10 single point in VASP, after a rough start in RPBE, 11 runs (93 to 106 atoms): 719 to 1,093 s each on 32 vCPUs (AMD EPYC, Intel Xeon).", "r²SCAN+rVV10 relaxation of a molecule in VASP, with the learned potential PET-MAD choosing the steps (13 atoms): 1,055 s on 8 vCPUs (AMD EPYC).", "r²SCAN+rVV10 single point of a molecule in VASP, after a rough start in RPBE (13 atoms): 161 s on 8 vCPUs (AMD EPYC).", "r²SCAN+rVV10 search for saddles and their ends in VASP, with the learned potential PET-MAD choosing the steps (106 atoms): 10,735 s on 32 vCPUs (AMD EPYC).", "search for the lowest product with the learned potential PET-MAD and D3(BJ) (106 atoms): 563 s on 16 vCPUs (AMD EPYC).", "rev-vdW-DF2 single point in VASP, after a rough start in RPBE, 4 runs (93 to 106 atoms): 838 to 1,920 s each on 16 vCPUs (AMD EPYC).", "RPBE single point in VASP, after a rough start in RPBE, 4 runs (93 to 106 atoms): 473 to 1,570 s each on 16 vCPUs (AMD EPYC).", "HSE06-D3(BJ) single point in VASP, after a rough start in RPBE, 4 runs (93 to 106 atoms): 1,072 to 1,569 s each on 32 vCPUs (AMD EPYC, Intel Xeon).", "rev-vdW-DF2 single point of a molecule in VASP, after a rough start in RPBE (13 atoms): 67 s on 8 vCPUs (AMD EPYC).", "RPBE single point of a molecule in VASP, after a rough start in RPBE (13 atoms): 40 s on 8 vCPUs (AMD EPYC).", "HSE06-D3(BJ) single point of a molecule in VASP, after a rough start in RPBE (13 atoms): 89 s on 8 vCPUs (AMD EPYC).", "r²SCAN+rVV10 force constants by finite differences in VASP, 3 runs (93 to 106 atoms): 5,588 to 16,908 s each on 32 vCPUs (AMD EPYC).", "r²SCAN+rVV10 force constants by finite differences in VASP (13 atoms): 3,906 s on 8 vCPUs (AMD EPYC)."]}